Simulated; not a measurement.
{"material": "amorphous SiO₂/largely crystalline HfO₂ with an oxide layer of 50% Cs and 50% Gd", "family": "dipole layers between amorphous silica and largely crystalline hafnia", "design": {"dopant": "Gd", "codopant": "Cs", "share": 50}, "added_cations_1e14_per_cm2": {"Cs": 3.63, "Gd": 3.63}, "method": "Learned potentials made this structure. NEP89 quenched the two films, and PET-MAD relaxed them, and then, with every mass set to 25 u, melted the middle of the stack at 5000 K, held it at 3200 K for 4.5 ps, cooled it to 1400 K in 9 ps and then to 100 K, and relaxed it. r²SCAN in VASP at 420 eV (PAW, Γ point, dipole correction) then relaxed it for up to 12 steps, towards 0.12 eV/Å. Atoms tagged 0 stayed where the potentials put them, and those tagged 2 moved as one body. A threshold shift is the vacuum step of a blank, which is the same stack with a layer of HfO₂, less this stack's. The learned potential is poor for open 4f shells, so it melted Y in place of Gd, and only the DFT relaxation tells the two apart. There Gd is trivalent, with its 4f electrons held in the core, so their levels are left out of the gap. Our DFT code has no PAW file of Eu, Gd or Yb with 4f in the core, so VASP calculated these cells. The undoped ones are our DFT code's.", "check_against_measurements": "This method missed its check: for six elements, differences between mean shifts were 0.32 V off, where 0.25 was allowed and predicting no change gives 0.44. That supports a large change's direction, and not its size. The other quantities are unchecked. No measured shift was compared for Cs. Measured with Gd alone, in other stacks: about −0.35 V from a cap of unknown dose, though +0.11 V without the gate's silicon overlayer (Caraveo-Frescas et al., Applied Physics Letters, 2012).", "limits": "There is no silicon channel, gate metal or fixed charge, and the layer was put at the interface by hand. The potentials have no explicit long-range electrostatics. PET-MAD's energies favour large dipoles more than r²SCAN's do, so it probably exaggerates differences between layers. The slab's free faces can set its gap. The melt's height is fixed by an assumed volume for each oxide, which the added thickness mostly repeats.", "note": "This is one small glass. Its step scatters from glass to glass by 0.6 to 1.2 V, depending on the layer, so only the mean of many is a prediction. A state's shares are of its weight inside VASP's PAW spheres, and another division would give other shares.", "zero_of_the_shifts": "The blank only adds HfO₂ to HfO₂, which should shift nothing, yet its vacuum step lies 0.26 ± 0.05 V from that of the stack with no layer, for an unknown cause. So the zero of these shifts is unsure by about that much, and those from the blank were mostly more negative than the measured ones.", "threshold_shift_of_all_cells_V": {"mean": -1.103, "standard_error": 0.09, "cells": 126, "mean_from_the_stack_with_no_layer": -0.842}, "r2SCAN": {"vacuum_step_hafnia_less_silica_eV": -1.713, "slab_gap_eV": 2.821, "highest_filled_state_shares": {"O": 0.96, "Si": 0.01, "Hf": 0.0, "Gd": 0.0, "Cs": 0.02}, "lowest_empty_state_shares": {"O": 0.15, "Si": 0.0, "Hf": 0.85, "Gd": 0.0, "Cs": 0.0}, "threshold_shift_V": 0.164, "largest_force_left_eV_per_angstrom": 0.09, "dopants": {"Cs": {"effective_coordination_number": 5.76, "oxygen_bond_angstrom": 3.124, "share_of_its_oxygens_on_Si": 0.65, "share_of_its_oxygens_on_Hf": 0.39}, "Gd": {"effective_coordination_number": 5.94, "oxygen_bond_angstrom": 2.313, "share_of_its_oxygens_on_Si": 0.35, "share_of_its_oxygens_on_Hf": 0.65}}, "Si_O_Si_bridges": 44, "oxygens_on_one_Si": 8, "O_O_bonds": 0}, "structure_from_the_learned_potentials": {"cell_angstrom": [10.5, 10.5, 30.0], "elements": "O O Si O O O O O O O Si O O O Si Si O O Si Si O O Si Si O O Si O Si Si O Si Si Si Si Si O Si Si O Si O Si O O O O O Si O O O O O O Si O O O O O O O Si O O Si O O O O O Hf O O Hf O O O O O Hf Hf Hf O Hf O O O O Hf O O O Hf O O Hf Hf O O O O O O O Hf O O O Hf Hf Hf O O O O O O O O Hf O O O Hf Hf Hf O Hf O Hf O O Hf O O O O Hf Hf Hf O O O Gd O O O Gd O Cs O Cs O Cs Gd Cs Gd O", "tags": "0101110100101101000010010111110001110000000001010000111101111101111110002112122122111122222122111122112112122111211221212211211212222112112212211111111111111111", "positions_angstrom": [[8.918, 8.432, 8.406], [4.026, 9.342, 12.001], [9.775, 1.052, 7.173], [8.173, 10.263, 10.084], [1.599, 4.618, 11.935], [1.377, 9.998, 10.322], [4.837, 8.443, 8.004], [10.212, 5.404, 13.57], [6.283, 1.078, 8.62], [0.777, 1.049, 6.585], [5.6, 9.445, 11.428], [5.702, 6.305, 5.576], [8.388, 7.746, 11.124], [5.075, 6.429, 9.953], [7.134, 6.383, 6.448], [6.409, 6.255, 17.358], [3.78, 4.45, 5.321], [2.109, 9.531, 5.46], [1.842, 8.138, 6.302], [5.511, 2.351, 7.975], [6.546, 8.956, 12.675], [2.535, 3.349, 7.275], [4.111, 5.93, 5.972], [8.2, 3.778, 10.499], [6.579, 3.515, 7.752], [8.262, 7.316, 13.882], [0.606, 0.93, 9.926], [4.192, 4.88, 11.69], [7.446, 7.56, 12.552], [7.976, 8.678, 9.812], [4.159, 5.885, 7.596], [8.142, 3.76, 7.474], [2.794, 3.078, 8.844], [0.832, 1.317, 12.777], [2.696, 5.353, 10.974], [0.161, 4.294, 12.553], [8.94, 2.442, 6.873], [2.239, 0.499, 6.159], [9.228, 8.556, 6.816], [8.087, 7.658, 6.046], [5.133, 6.892, 8.439], [8.111, 5.044, 6.449], [3.501, 2.99, 6.01], [4.367, 2.756, 9.043], [4.866, 2.257, 6.5], [2.371, 0.784, 12.268], [2.849, 6.98, 5.653], [6.816, 4.564, 10.799], [3.508, 9.333, 8.334], [3.264, 0.193, 7.44], [6.653, 6.576, 7.99], [2.259, 8.384, 7.871], [6.302, 8.68, 10.104], [2.492, 6.901, 10.964], [10.476, 1.3, 11.381], [2.85, 10.162, 11.12], [0.204, 7.961, 6.358], [2.546, 4.474, 9.6], [7.769, 2.231, 10.587], [6.243, 6.46, 12.351], [5.894, 0.525, 11.182], [8.53, 3.401, 15.212], [8.663, 4.085, 8.985], [7.028, 0.921, 10.084], [3.761, 10.037, 9.766], [9.45, 4.062, 11.469], [5.589, 5.533, 11.185], [1.8, 1.939, 9.463], [0.44, 0.544, 14.119], [9.102, 10.183, 6.564], [2.8, 1.732, 5.228], [9.939, 0.973, 8.793], [10.319, 7.991, 24.346], [5.194, 0.027, 21.143], [8.367, 7.853, 20.382], [6.818, 2.743, 24.348], [2.299, 6.406, 17.365], [1.571, 4.036, 24.72], [3.318, 1.268, 22.958], [0.245, 7.52, 19.602], [10.317, 9.242, 22.762], [3.319, 2.742, 24.346], [1.551, 4.499, 17.623], [10.09, 9.051, 20.691], [10.022, 2.136, 19.765], [1.261, 8.037, 17.908], [8.569, 1.597, 24.772], [3.318, 6.519, 22.96], [6.82, 6.518, 22.96], [8.567, 9.286, 24.72], [8.569, 5.406, 23.247], [8.587, 4.859, 20.885], [10.32, 6.52, 22.956], [1.568, 1.595, 24.77], [8.577, 1.004, 19.052], [7.231, 2.553, 19.366], [10.142, 10.141, 19.007], [9.114, 6.44, 18.715], [3.319, 7.992, 24.347], [5.068, 1.596, 24.772], [5.041, 2.766, 20.526], [6.202, 5.233, 18.729], [10.318, 1.269, 22.959], [8.766, 1.48, 17.165], [5.019, 7.048, 17.237], [5.069, 6.846, 24.772], [6.768, 9.061, 20.646], [6.818, 9.241, 22.763], [10.318, 3.993, 22.766], [3.438, 0.517, 19.247], [5.345, 1.314, 19.149], [1.372, 0.95, 18.928], [6.82, 7.991, 24.347], [0.575, 4.365, 15.951], [5.084, 8.069, 20.392], [5.064, 4.036, 24.72], [8.565, 4.038, 24.722], [8.517, 10.416, 21.108], [6.819, 1.269, 22.96], [6.662, 5.363, 16.034], [8.571, 6.845, 24.772], [5.068, 0.155, 23.247], [2.724, 8.151, 19.376], [1.644, 5.039, 21.211], [3.318, 3.992, 22.762], [3.273, 3.76, 20.709], [6.624, 4.204, 20.465], [1.567, 0.156, 23.245], [4.959, 5.252, 21.109], [5.068, 5.406, 23.248], [5.068, 9.286, 24.72], [8.567, 0.157, 23.247], [6.818, 3.991, 22.764], [10.098, 7.166, 17.078], [3.463, 9.459, 20.624], [1.567, 9.286, 24.718], [8.62, 4.846, 17.676], [0.242, 4.914, 19.006], [3.319, 9.24, 22.763], [10.319, 2.742, 24.348], [0.03, 3.842, 20.659], [1.568, 5.406, 23.248], [1.567, 6.846, 24.772], [1.409, 2.344, 17.505], [1.659, 9.935, 17.482], [9.072, 5.562, 15.385], [3.272, 4.396, 18.826], [0.561, 2.857, 13.327], [5.454, 1.926, 17.332], [4.086, 6.479, 19.058], [1.798, 2.497, 20.44], [7.533, 9.488, 15.784], [6.797, 10.328, 19.023], [0.545, 8.038, 12.685], [1.491, 10.151, 21.006], [3.473, 0.495, 15.478], [10.3, 2.318, 15.617], [3.936, 5.933, 14.572], [7.248, 3.305, 16.956], [7.536, 7.331, 17.794]]}, "structure_after_r2SCAN": {"cell_angstrom": [10.5, 10.5, 30.0], "elements": "O O Si O O O O O O O Si O O O Si Si O O Si Si O O Si Si O O Si O Si Si O Si Si Si Si Si O Si Si O Si O Si O O O O O Si O O O O O O Si O O O O O O O Si O O Si O O O O O Hf O O Hf O O O O O Hf Hf Hf O Hf O O O O Hf O O O Hf O O Hf Hf O O O O O O O Hf O O O Hf Hf Hf O O O O O O O O Hf O O O Hf Hf Hf O Hf O Hf O O Hf O O O O Hf Hf Hf O O O Gd O O O Gd O Cs O Cs O Cs Gd Cs Gd O", "tags": "0101110100101101000010010111110001110000000001010000111101111101111110002112122122111122222122111122112112122111211221212211211212222112112212211111111111111111", "positions_angstrom": [[8.918, 8.432, 8.406], [4.005, 9.334, 11.989], [9.775, 1.052, 7.173], [8.158, 10.246, 10.082], [1.656, 4.427, 11.91], [1.388, 9.978, 10.28], [4.837, 8.443, 8.004], [10.28, 5.414, 13.483], [6.283, 1.078, 8.62], [0.777, 1.049, 6.585], [5.577, 9.436, 11.405], [5.702, 6.305, 5.576], [8.34, 7.703, 11.083], [5.056, 6.41, 9.946], [7.134, 6.383, 6.448], [6.259, 6.161, 17.172], [3.78, 4.45, 5.321], [2.109, 9.531, 5.46], [1.842, 8.138, 6.302], [5.511, 2.351, 7.975], [6.517, 8.924, 12.647], [2.535, 3.349, 7.275], [4.111, 5.93, 5.972], [8.209, 3.76, 10.494], [6.579, 3.515, 7.752], [8.242, 7.277, 13.812], [0.618, 0.916, 9.9], [4.22, 4.759, 11.635], [7.402, 7.525, 12.501], [7.951, 8.666, 9.789], [4.159, 5.885, 7.596], [8.142, 3.76, 7.474], [2.794, 3.078, 8.844], [0.798, 1.273, 12.734], [2.713, 5.265, 10.994], [0.188, 4.243, 12.52], [8.94, 2.442, 6.873], [2.239, 0.499, 6.159], [9.228, 8.556, 6.816], [8.087, 7.658, 6.046], [5.133, 6.892, 8.439], [8.111, 5.044, 6.449], [3.501, 2.99, 6.01], [4.367, 2.756, 9.043], [4.866, 2.257, 6.5], [2.35, 0.782, 12.233], [2.849, 6.98, 5.653], [6.838, 4.562, 10.784], [3.508, 9.333, 8.334], [3.264, 0.193, 7.44], [6.653, 6.576, 7.99], [2.259, 8.384, 7.871], [6.273, 8.679, 10.076], [2.511, 6.811, 11.112], [10.458, 1.265, 11.338], [2.842, 10.158, 11.106], [0.204, 7.961, 6.358], [2.538, 4.488, 9.566], [7.763, 2.22, 10.586], [6.192, 6.434, 12.329], [5.883, 0.519, 11.188], [8.418, 3.329, 15.026], [8.663, 4.085, 8.985], [7.02, 0.912, 10.086], [3.77, 10.033, 9.764], [9.466, 4.029, 11.45], [5.583, 5.489, 11.157], [1.812, 1.93, 9.457], [0.383, 0.445, 14.031], [9.102, 10.183, 6.564], [2.8, 1.732, 5.228], [9.939, 0.973, 8.793], [10.163, 7.863, 24.126], [5.051, -0.066, 20.936], [8.222, 7.766, 20.196], [6.662, 2.615, 24.129], [2.121, 6.35, 17.215], [1.415, 3.908, 24.501], [3.162, 1.14, 22.739], [0.107, 7.435, 19.423], [10.161, 9.115, 22.543], [3.163, 2.614, 24.127], [1.402, 4.433, 17.458], [9.936, 8.957, 20.486], [9.868, 2.028, 19.582], [1.085, 7.991, 17.724], [8.413, 1.47, 24.553], [3.162, 6.391, 22.741], [6.664, 6.39, 22.741], [8.411, 9.158, 24.501], [8.413, 5.278, 23.028], [8.426, 4.752, 20.685], [10.164, 6.392, 22.737], [1.412, 1.468, 24.551], [8.421, 0.907, 18.88], [7.068, 2.433, 19.195], [9.987, 10.041, 18.811], [8.975, 6.341, 18.561], [3.163, 7.864, 24.128], [4.912, 1.468, 24.552], [4.873, 2.676, 20.317], [6.029, 5.105, 18.515], [10.162, 1.141, 22.74], [8.593, 1.382, 17.007], [4.882, 6.983, 17.044], [4.913, 6.718, 24.553], [6.615, 8.96, 20.433], [6.662, 9.114, 22.544], [10.162, 3.865, 22.546], [3.281, 0.447, 19.07], [5.203, 1.211, 18.97], [1.221, 0.86, 18.745], [6.664, 7.863, 24.128], [0.446, 4.275, 15.804], [4.918, 8.002, 20.204], [4.908, 3.909, 24.502], [8.409, 3.91, 24.503], [8.357, 10.309, 20.906], [6.663, 1.141, 22.741], [6.524, 5.3, 15.833], [8.415, 6.718, 24.553], [4.912, 0.028, 23.028], [2.552, 8.128, 19.164], [1.501, 4.937, 21.004], [3.162, 3.864, 22.543], [3.117, 3.664, 20.497], [6.461, 4.093, 20.252], [1.411, 0.028, 23.026], [4.807, 5.141, 20.905], [4.912, 5.278, 23.029], [4.912, 9.158, 24.501], [8.411, 0.029, 23.028], [6.662, 3.863, 22.545], [9.936, 7.088, 16.926], [3.306, 9.392, 20.421], [1.411, 9.159, 24.499], [8.464, 4.752, 17.53], [0.083, 4.82, 18.83], [3.163, 9.113, 22.544], [10.163, 2.614, 24.129], [-0.109, 3.73, 20.457], [1.412, 5.278, 23.029], [1.411, 6.718, 24.553], [1.26, 2.282, 17.378], [1.494, 9.885, 17.277], [8.978, 5.508, 15.241], [3.114, 4.288, 18.621], [0.512, 2.794, 13.304], [5.272, 1.811, 17.163], [3.911, 6.407, 18.867], [1.638, 2.411, 20.257], [7.408, 9.404, 15.679], [6.652, 10.227, 18.827], [0.466, 8.049, 12.606], [1.332, 10.062, 20.815], [3.391, 0.403, 15.294], [10.176, 2.195, 15.515], [3.75, 6.035, 14.372], [7.078, 3.219, 16.743], [7.382, 7.218, 17.662]]}, "run_times": ["melt and quench of 2 cells with the learned potential PET-MAD, 64 runs (160 atoms): 2,176 to 5,678 s each on 4 vCPUs (AMD EPYC, Intel Xeon).", "r²SCAN relaxation in VASP, 126 runs (160 atoms): 1,190 to 7,216 s each on 16 vCPUs (AMD EPYC, Intel Xeon).", "HSE06 single point in VASP, 4 runs (160 atoms): 1,273 to 1,780 s each on 16 vCPUs (AMD EPYC, Intel Xeon)."]}